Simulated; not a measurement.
{"formula": "Y3ScO6", "space_group": "Ia-3", "property": "point defect", "of": {"defect": "Sc on Y's site"}, "method": {"name": "r²SCAN supercell at one k-point, searched from several starting structures in PBEsol, relaxed in VASP, given its energies by single points in our DFT code, corrected for its size, and set against HSE06's band edges", "program": "VASP 6.6.1 for the supercells' structures, with our DFT code for their energies, our DFT code for the band edges and the permittivity, and pydefect 0.10.1 for the correction", "known_error": "This sort of defect wasn't checked systematically, but donors' levels deeper than 0.1 eV were 0.4 eV from measured ones on average, and anion vacancies' 0.6 eV, and localised holes were up to 0.8 eV too deep; formation energies were 0.5 eV off for Schottky and Frenkel pairs, nearly all in halides, and a like calculation of neutral oxygen vacancies was 0.8 eV off. All those tests but the oxygen vacancies' had VASP's energies for the supercells, and not our DFT code's. The cells weren't relaxed again in our DFT code, which would usually change the energies only slightly. A capture's relaxation and emission peak are more sensitive to that."}, "notes": ["Where Sc has a partly filled d or f shell, its levels are less sure, since r²SCAN misplaces such a shell.", "The remaining notes are on the crystal's structure and ground state.", "The gap in r²SCAN is typically 20 to 30% too narrow, by our tests."], "caution": "The crystal's structure or ground state is in some doubt; see the notes after the results.", "structure": {"cell": {"a": 10.421}, "sites": [["Y", "24d", 0.2856, 0, 0.25], ["Sc", "8a", 0, 0, 0], ["O", "48e", 0.0921, 0.1357, 0.6277]], "relaxed_in": "r²SCAN", "starting_structure": "an ordered model of a disordered alloy, made by putting other elements into a structure from the Materials Project or the Crystallography Open Database and relaxing it with the learned potential PET-OMat"}, "values": {"host_band_gap_eV": 5.37, "stable_charges": [2, 1, 0, -1], "transition_levels": [{"charges": "+2/+1", "above_valence_band_eV": null, "below_conduction_band_eV": null}, {"charges": "+1/0", "above_valence_band_eV": 0.77, "below_conduction_band_eV": 4.6, "kind": "hole localised at the defect"}, {"charges": "0/-1", "above_valence_band_eV": 5.09, "below_conduction_band_eV": 0.28}], "formation_energy_with_fermi_level_at_valence_band_top_eV": {"+2": null, "+1": -0.59, "0": 0.17, "-1": 5.27, "-2": 10.65}, "formation_energy_with_fermi_level_in_mid_gap_eV": 0.17, "growth_for_these_energies": {"favours_the_defect": "most", "chemical_potentials_from_elements_at_0_K_eV": {"Sc": -7.99, "Y": -8.03}, "in_equilibrium_with": ["the phases into which the crystal would decompose, in its place", "solid Sc₂O₃ from the Materials Project", "solid Y₂O₃ from the Materials Project"]}, "unpaired_electrons": {"+2": null, "+1": 1, "0": 0, "-1": 1}, "capture_of_a_carrier": {"charge_before": 1, "captures": "electron", "zero_phonon_line_eV": 4.6, "relaxation_energy_eV": 1.14, "mean_phonon_energy_meV": 53, "huang_rhys_factor": 21.3, "classical_barrier_to_nonradiative_capture_eV": 2.63, "emission_peak_if_radiative_eV": 3.46, "emission_width_at_300_K_eV": 0.66}}, "ground_state": {"method": "r²SCAN", "program": "our DFT code", "energy_above_hull_meV_per_atom": 29, "magnetic_order": "none"}, "notes_on_the_results": {"notes": ["Charges from +2 to −2 were calculated, in a supercell of 80 atoms whose images lie 10.4 Å apart. There, at one mean-value k-point, away from Γ, VASP relaxed 17 defect structures with PBEsol, and then, with r²SCAN, the best at each charge that the defect held. A relaxation stops, often at its first step in the second functional, once it is predicted to gain under 4 meV more in the first or 8 meV in the second, and that gain is counted. One that runs out of steps may have up to 50 meV left. The size correction (after Kumagai and Oba) uses a static permittivity of 14.5.", "Aligned by the mean electrostatic potential, HSE06's valence-band top lies 0.73 eV below r²SCAN's, and its conduction-band bottom 0.30 eV above r²SCAN's, whose gap is 4.34 eV with the supercell's settings. Unless it is said below, a deep level stays put while those edges move, so its depth changes by that edge's shift.", "The formation energies and levels are from single points in our DFT code with r²SCAN, at the same k-point, on the structures that VASP relaxed: the perfect cell's and the defect's at charges of +2, 0, −1 and −2, and also as the trapped hole distorts it. The elements' energies are our DFT code's too, as the chemical potentials are. The structures, the spins, the orbitals that decide which states count and the relaxation that follows a capture are VASP's. So are r²SCAN's own gap and band edges above, and the energy by which the perfect crystal traps a carrier, which therefore compares only roughly with the energies here.", "The level (+2/+1) isn't settled, since if the localised hole comes out too deep, it comes out too near the valence band. At the level (+1/0) the hole is localised on a pair of O that were 2.90 Å apart. Its energy is taken from the orbital that it empties, in the distorted cell with that orbital filled, since r²SCAN would spread it out, and moves with the valence-band top from r²SCAN to HSE06.", "At a charge of 0, it has 6 O at 2.16 to 2.19 Å, where Y had 6 O at 2.25 to 2.29 Å. At a charge of −1, with one unpaired electron and 59% of the atoms' spin on six Y, it has 6 O at 2.14 to 2.20 Å, where Y had 6 O at 2.25 to 2.29 Å. At a charge of +2, it has 6 O at 2.07 to 2.14 Å, where Y had 6 O at 2.25 to 2.29 Å, and lies 0.3 Å off the site, and 2 O atoms have moved 0.8 Å off their sites, and two O have formed a bond of 1.52 Å. At a charge of +1 the defect has the localised hole. It is shared by two O, which close from 2.90 to 2.57 Å and hold 44% and 33% of its orbital.", "These energies put the crystal 24 meV per atom above its competing phases of other formulas, which is within the functional's error, so it is taken as level with them, which narrows the chemical potentials' range or fixes them.", "At a charge of +1 the defect can capture an electron from the conduction-band bottom, which frees 4.60 eV. The atoms then move, by 2.0 amu^½ Å in mass-weighted distance, and give 1.14 eV to phonons, so the emission peaks at 3.46 eV. Of that relaxation, 0.33 eV is the correction for the cell's size, mostly for the ions' polarisation beyond it. The motion and its forces are only those within the cell. By the forces that set off that motion, the phonons' mean energy is 53 meV, and so the Huang–Rhys factor is 21. That makes the band 0.58 eV wide at half its height in the cold, and 0.66 eV at 300 K. The two states' parabolas cross 2.6 eV up, which is the classical barrier to capture without light. Any error in HSE06's gap passes into these energies. Stiff modes rule the phonons' mean energy, so the Huang–Rhys factor is a lower bound. In our tests in GaN, this method's emission peaks were 0.15 to 0.9 eV too low.", "By this method a hole also traps itself in the perfect crystal, by 0.50 eV, so no more than the rest of its depth binds it to the defect.", "O₂ is taken as no richer than at 1000 K and 1 bar, and all else is at 0 K. With the Fermi level near enough to the valence-band top, or less than 0.10 eV below the conduction-band bottom, its energy is below zero, so it would form until it had pushed the Fermi level back.", "At a charge of −2, where it isn't stable, the last carriers may be the band's own, which only so small a cell holds near the defect. The level (0/−1) lies inside r²SCAN's own conduction band, and would leave the gap if it moved with that edge to HSE06's. The charge +1 came out stable by no more than this method's error, so it may not be stable at all. An electron that might trap itself beside it wasn't sought. This Sc has no valence electron left to give once the defect's charge is 0, so at +2 the further holes are on the host's atoms. Only the nearest neighbours are listed, so longer bonds may be left out. HSE06 often makes so wide a gap too narrow, by a few tenths of an eV or, in the widest, by over 2 eV, so levels may lie further from one edge or both than is given, and one just inside the true gap may be missed. The edges' error also passes into the formation energies of charged states, and of those with a shallow or localised carrier.", "With two or more holes, this defect may have a lower structure than the search found, since the atoms around it can then bond or move in more ways than were tried. So the values that this is likeliest to change aren't given, and the others are for the structures that were found.", "The remaining notes are on the crystal's structure and ground state.", "The crystal lies 29 meV per atom above another structure of this formula, one built by analogy with a form of Ho₃ScO₆, in space group R-3."]}, "run_times": {"this_property": ["Our DFT code, r²SCAN single point, 7 runs: from 14 s (40 atoms, 3×3×3 k-mesh) to 58 s (80 atoms, 1 k-point) on 4 vCPUs (Intel Xeon), summing to 4.4 min.", "Our DFT code, HSE06 single point with band energies (40 atoms, 2×2×2 k-mesh, bands at 1 k-point): 62 s on 16 vCPUs (AMD EPYC).", "Our DFT code, r²SCAN single point with band energies, 2 runs (40 atoms, 32 k-points): 19 s (bands at 4 k-points) and 1.8 min (bands at 12 k-points) on 4 vCPUs (Intel Xeon).", "Our DFT code, r²SCAN DFPT Γ-point phonons, permittivity and Born charges with their ground state (40 atoms, 3×3×3 k-mesh, further k-points of its own for the field's response): 97 s on 16 vCPUs (AMD EPYC).", "pydefect, finite-size charge corrections, 24 runs: 2 to 5 s each on 4 vCPUs, summing to 61 s.", "Its runs, timed or not, include those on the perfect crystal, and any on an element, but not those behind its hull of competing phases."]}}